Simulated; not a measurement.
{"formula": "Na", "space_group": "Im-3m", "property": "relaxed structure and ground state", "method": {"name": "RPBE", "program": "dft", "in_general": "The crystal is relaxed with density functional theory in a plane-wave PAW code, using RPBE, a GGA functional, with spin. DFT starts from a learned potential's guess (PET-MAD or PET-OMat) where that lies near the starting structure, and from the starting structure too where the guess goes far. A few collinear magnetic orders are tried wherever a moment survives, and the relaxation keeps the starting symmetry unless such an order lowers it. All this is at 0 K, for perfectly ordered crystals, without zero-point energy, spin–orbit coupling, a Hubbard U or long-range dispersion forces."}, "values": {"volume_Å3_per_atom": 39.43, "density_g_per_cm3": 0.97, "formation_energy_eV_per_atom": 0.0, "band_gap_eV": 0.0, "magnetic_order": "none"}, "structure": {"cell": {"a": 4.288}, "sites": [["Na", "2a", 0, 0, 0]], "relaxed_in": "RPBE", "starting_structure": "a measured one from the Crystallography Open Database", "before_relaxation": {"space_group": "Im-3m", "cell": {"a": 4.235}, "sites": [["Na", "2a", 0, 0, 0]]}}, "measured": ["Measured at 78 K: a = 4.235 Å (Barrett, Acta Crystallographica, 1956; COD 9011002). The relaxed volume is 3.8% larger."], "notes_on_the_results": {"notes": ["Relaxed Na: space group Im-3m, 1 atom in the primitive cell, 39.43 Å³ per atom, 0.97 g/cm³", "Neighbours: Na has 8 Na at 3.71 Å [cube].", "Formation energy: 0.000 eV per atom, from bcc Na (space group Im-3m).", "Magnetism: no moments survive from a start with parallel spins. The first, coarse run had moments, which died in the relaxation.", "Band gap (RPBE): none, so it is a metal. The density of states at the Fermi level, averaged over about 0.1 eV, is 0.49 per eV per atom."]}, "run_times": {"this_calculation": ["RPBE single point (1 atom, 6×6×6 k-mesh, spin-polarised): 1 s on 4 vCPUs (AMD EPYC).", "RPBE relaxation, 3 runs (1 atom): from 2 s (18×18×18 k-mesh, 2 steps) to 8 s (14×14×14 k-mesh, spin-polarised, 5 steps) on 4 vCPUs (AMD EPYC), summing to 15 s.", "RPBE single point with band energies (1 atom, 11×11×11 k-mesh, bands at 198 k-points): 1 s on 4 vCPUs (AMD EPYC).", "Together these used 68 vCPU-seconds."]}}